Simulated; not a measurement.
{"formula": "Fe2NiRh9", "space_group": "P4/mmm", "property": "relaxed structure and formation energy", "method": {"name": "r²SCAN", "program": "dft", "known_error": "On magnetic metals in our tests, it missed measured formation enthalpies by 0.08 eV per atom and volumes by 2% on average. Its competing phases and elements may have used any of our builds. Put on one zero, their energies agreed within 0.13 meV per atom in nine of ten, but about one magnetic run in fifty ended in another state."}, "notes": ["A learned potential took the relaxation's first steps, and DFT finished it. No distortion of lower symmetry was looked for, except any that an order of spins or orbitals brings, so the crystal may be unstable against one.", "The hull is built from a list of measured and predicted phases of these elements, in the same method. Most of those were relaxed by a learned potential and then loosely by DFT, which in a few left the potential's cell as it was.", "In our tests the cohesive energies of 22 transition metals missed by 0.4 eV per atom on average, and a compound carries its elements' errors in proportion.", "The states at the Fermi level are averaged over about 0.1 eV.", "A label such as Rh1 counts that element's sites, in the structure's order.", "The formation energy is relative to ferromagnetic bcc Fe, ferromagnetic fcc Ni and fcc Rh.", "Our list of phases has no other structure of this formula, so none was compared.", "r²SCAN puts the magnetic metals Cr, Fe and Co too low in energy beside many of their compounds, so one that has been made can seem unstable, most of all where that element is among its competing phases. In our tests, the formation energies of CoSb, Co₂P, Zr₂Co, HfCo₂, FeGe, FeSi and Cr₃Si lay about 0.1 to 0.2 eV per atom above measured ones, but those of Pt's alloys with Cr or Fe (CrPt₃, FePt, FePt₃ and Fe₃Pt) lay about as far below.", "r²SCAN can give a metal moments that are too large, or that the real one lacks, and can choose the wrong order."], "caution": "Some of these results are doubtful; see the notes after them.", "structure": {"cell": {"a": 3.767, "c": 11.298}, "sites": [["Fe", "2g", 0, 0, 0.3333], ["Ni", "1a", 0, 0, 0], ["Rh", "1c", 0.5, 0.5, 0], ["Rh", "2e", 0, 0.5, 0.5], ["Rh", "2h", 0.5, 0.5, 0.3329], ["Rh", "4i", 0, 0.5, 0.1646]], "relaxed_in": "r²SCAN", "before_relaxation": {"source": "a calculated one from the Alexandria database", "space_group": "P4/mmm", "cell": {"a": 3.809, "c": 11.418}, "sites": [["Fe", "2g", 0, 0, 0.3327], ["Ni", "1a", 0, 0, 0], ["Rh", "1c", 0.5, 0.5, 0], ["Rh", "2e", 0, 0.5, 0.5], ["Rh", "2h", 0.5, 0.5, 0.3328], ["Rh", "4i", 0, 0.5, 0.1654]]}}, "values": {"formation_energy_eV_per_atom": -0.056, "energy_above_hull_meV_per_atom": 30, "cohesive_energy_eV_per_atom": 5.3, "band_gap_eV": 0.0, "states_at_fermi_level_per_eV_per_atom": 0.96, "unenhanced_sommerfeld_coefficient_mJ_per_K2_per_mol_of_atoms": 2.26, "density_g_per_cm3": 11.36, "volume_Å3_per_atom": 13.36, "magnetic_order": "antiferromagnetic", "kind_of_order_is_decided_in_this_method": false, "net_moment_μB_per_formula_unit": 0.0, "dimensions_of_bonding": 3, "is_polar": false, "nearest_neighbours_Å": {"Ni–Rh": 2.65, "Rh–Rh": 2.65, "Fe–Rh": 2.66}, "neighbours": {"Fe": "12 Rh (8 at 2.66 and 4 at 2.68 Å) [cuboctahedron]", "Ni": "12 Rh (8 at 2.65 and 4 at 2.66 Å) [cuboctahedron]", "Rh1": "8 Rh at 2.65 Å and 4 Ni at 2.66 Å [cuboctahedron]", "Rh2": "8 Rh (4 at 2.66 and 4 at 2.67 Å) and 4 Fe at 2.66 Å [cuboctahedron]", "Rh3": "4 Fe at 2.66 Å and 8 Rh (4 at 2.67 and 4 at 2.68 Å) [cuboctahedron]", "Rh4": "2 Ni at 2.65 Å, 8 Rh (2 at 2.65, 4 at 2.66 and 2 at 2.68 Å) and 2 Fe at 2.68 Å [cuboctahedron]"}, "shortest_distances_of_other_pairs_Å": {"Fe–Ni": 3.77, "Fe–Fe": 3.77, "Ni–Ni": 3.77}, "lowest_mixture_of_other_formulas": [{"formula": "FeRh7", "space_group": "Fm-3m", "share_of_atoms": 0.778, "formation_energy_eV_per_atom": -0.065, "structure_is_from": "Alexandria"}, {"formula": "FeNi2Rh", "space_group": "P4/mmm", "share_of_atoms": 0.167, "formation_energy_eV_per_atom": -0.135, "structure_is_from": "Alexandria"}, {"formula": "FeRh", "space_group": "Pm-3m", "share_of_atoms": 0.056, "formation_energy_eV_per_atom": -0.235, "structure_is_from": "the Materials Project"}], "energy_above_that_mixture_meV_per_atom": 30}, "notes_on_the_results": {"notes": ["The magnetic order is undecided, since the lowest states are too close to rank with confidence."]}, "run_times": {"relaxation_and_ground_state": ["The learned potential PET-OMat, first guess at the structure, which DFT may not use (12 atoms): 9 s on 4 vCPUs (Intel Xeon).", "r²SCAN single point, 6 runs (12 atoms): from 10 s (64 k-points, spin-polarised) to 42 s (288 k-points, spin-polarised, light settings) on 4 vCPUs (AMD EPYC), summing to 1.9 min.", "r²SCAN single point, 14 runs (spin-polarised): from 12 s (12 atoms, 784 k-points) to 70 s (48 atoms, 96 k-points, light settings) on 16 vCPUs (AMD EPYC), summing to 6.8 min.", "r²SCAN relaxation, 5 runs (spin-polarised): from 16 s (12 atoms, 256 k-points, 5 steps) to 2.8 min (48 atoms, 72 k-points, 4 steps) on 16 vCPUs, summing to 4.3 min.", "r²SCAN single point with band energies (24 atoms, 392 k-points, bands at 96 k-points, spin-polarised): 58 s on 16 vCPUs (AMD EPYC).", "Together these used 3.4 vCPU-hours."]}}